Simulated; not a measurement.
{"formula": "PbIn2Cl4", "space_group": "Pbam", "property": "spin–orbit splittings at the band edges", "method": {"name": "r²SCAN with spin–orbit coupling", "program": "dft", "known_error": "In our tests on 11 semiconductors with no atom heavier than tellurium, r²SCAN's split-off energies were typically 5% under the measured ones (in Carrier and Wei, arXiv:cond-mat/0403409), while its gaps are usually too narrow, and its spin splittings have had only one test against measurement (Sakano et al., arXiv:1205.3005)."}, "notes": ["The bands, and so the gap, were made self-consistent with spin–orbit coupling, with no atom moved.", "The crystal has an inversion, which with time reversal keeps every level twofold, so no band's spins are split.", "Coordinates of k are in the reciprocal axes of the conventional cell.", "The remaining notes are on the crystal's structure and ground state.", "Without spin–orbit coupling, the gap in r²SCAN+rVV10 of a halide of Tl or Pb is typically about 10% too narrow.", "With spin–orbit coupling a gap in r²SCAN+rVV10 is usually too narrow, so it needn't be nearer the real one than the gap without."], "values": {"r²SCAN_gap_without_the_coupling_eV": 2.51, "r²SCAN_gap_with_the_coupling_eV": 2.18, "valence_top_at": "zone-boundary point k = (0, 0, 0.5)", "conduction_bottom_at": "Γ", "valence_spin_splitting_meV": 0, "valence_spin_splitting_coefficient_α_eV_Å": 0, "conduction_spin_splitting_meV": 0, "conduction_spin_splitting_coefficient_α_eV_Å": 0}, "structure": {"cell": {"a": 8.245, "b": 12.388, "c": 4.309}, "sites": [["Pb", "2a", 0, 0, 0], ["In", "4h", 0.0724, 0.3165, 0.5], ["Cl", "4g", 0.1392, 0.7882, 0], ["Cl", "4h", 0.2022, 0.0793, 0.5]], "relaxed_in": "r²SCAN+rVV10", "starting_structure": "a calculated one from the Alexandria database"}, "ground_state": {"method": "r²SCAN+rVV10", "program": "dft", "energy_above_hull_meV_per_atom": 57, "magnetic_order": "none"}, "notes_on_the_results": {"notes": ["Without the coupling, neither edge is a threefold level that lies clear of the other bands, so no split-off energy is given."]}, "run_times": {"this_property": ["r²SCAN single point, 2 runs (14 atoms): 14 s (30 k-points) and 27 s (135 k-points) on 4 vCPUs (Intel Xeon).", "r²SCAN single point with band energies (14 atoms, 30 k-points, bands at 49 k-points): 11 s on 16 vCPUs (Intel Xeon).", "r²SCAN single point with band energies (14 atoms, 30 k-points, bands at 12 k-points): 19 s on 4 vCPUs (Intel Xeon).", "r²SCAN+SOC single point with band energies (14 atoms, 30 k-points, with a search for the band edges over many further k-points): 29 s on 16 vCPUs (Intel Xeon).", "Together these used 15 vCPU-minutes."]}}